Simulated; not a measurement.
{"formula": "Li6O(PO4)Br", "space_group": "F-43m", "property": "spin–orbit splittings at the band edges", "method": {"name": "r²SCAN with spin–orbit coupling", "program": "dft", "known_error": "In our tests on 11 semiconductors with no atom heavier than tellurium, r²SCAN's split-off energies were typically 5% under the measured ones (in Carrier and Wei, arXiv:cond-mat/0403409), while its gaps are usually too narrow, and its spin splittings have had only one test against measurement (Sakano et al., arXiv:1205.3005)."}, "notes": ["The bands, and so the gap, were made self-consistent with spin–orbit coupling, with no atom moved.", "The remaining notes are on the crystal's structure and ground state.", "The gap in r²SCAN is typically 20 to 30% too narrow, by our tests."], "values": {"r²SCAN_gap_without_the_coupling_eV": 6.16, "r²SCAN_gap_with_the_coupling_eV": 6.11, "valence_top_at": "Γ", "conduction_bottom_at": "Γ", "valence_split_off_energy_eV": 0.12, "valence_spin_splitting_meV": 0, "conduction_spin_splitting_meV": 0, "conduction_spin_splitting_coefficient_α_eV_Å": "under 0.05"}, "structure": {"cell": {"a": 8.271}, "sites": [["Li", "24f", 0.2329, 0, 0], ["P", "4c", 0.25, 0.25, 0.25], ["O", "4a", 0, 0, 0], ["O", "16e", 0.3579, 0.3579, 0.3579], ["Br", "4d", 0.75, 0.75, 0.75]], "relaxed_in": "r²SCAN", "starting_structure": "a calculated one from the Materials Project"}, "ground_state": {"method": "r²SCAN", "program": "dft", "energy_above_hull_meV_per_atom": 0, "magnetic_order": "none"}, "notes_on_the_results": {"notes": ["Without the coupling, the valence edge at Γ is a threefold level. With it, the edge there is fourfold, counting spins, and a twofold level lies 115 meV lower, which is the split-off energy.", "Without the coupling, the conduction edge isn't a threefold level that lies clear of the other bands, so it gets no split-off energy.", "Spins at the valence edge: the band's two branches lie within 1 meV of each other. At Γ the level is fourfold, or nearly, so no one linear coefficient describes it.", "Spins at the conduction edge: the band's two branches lie within 1 meV of each other. Near Γ they have no splitting that is linear in k, or one with a coefficient under 0.05 eV Å."]}, "run_times": {"this_property": ["r²SCAN+SOC single point with band energies (13 atoms, 4×4×4 k-mesh, with a search for the band edges over many further k-points): 10 s on 16 vCPUs (AMD EPYC)."]}}